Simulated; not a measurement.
{"formula": "YFe12", "space_group": "I4/mmm", "property": "electric field gradients and quadrupole couplings", "method": {"name": "r²SCAN", "program": "dft", "known_error": "In our tests on 74 crystals, none a known magnet or with a U, 83 quadrupole couplings lay typically 10% from the measured ones, but small ones can be far off, and in four salts with nearly degenerate d orbitals Fe's Mössbauer splittings were mostly 1.6 to 3 times too large."}, "notes": ["The gradients are for atoms at rest. Vzz is the tensor's principal value of largest size. A site's number counts its element's sites in the structure's order.", "The gradients are those of the magnetic state, whose order, uneven filling of the orbitals or slight distortion can give a site a gradient or an asymmetry that the structure's symmetry forbids. Where it makes a site's atoms differ, the largest is given.", "The remaining notes are on the crystal's structure and ground state.", "r²SCAN puts the magnetic metals Cr, Fe and Co too low in energy beside many of their compounds, so one that has been made can seem unstable, most of all where that element is among its competing phases.", "r²SCAN can give a metal moments that are too large, or that the real one lacks, and can choose the wrong order."], "caution": "Some of these results are doubtful; see the notes after them.", "values": {"sites": {"Y": {"Vzz_1e21_V_per_m2": 1.61, "asymmetry": 0.0}, "Fe1": {"Vzz_1e21_V_per_m2": 3.65, "asymmetry": 0.77, "Vzz_axis": "at 60° to its shortest bond (to Fe)"}, "Fe2": {"Vzz_1e21_V_per_m2": 1.77, "asymmetry": 0.57, "Vzz_axis": "along c"}, "Fe3": {"Vzz_1e21_V_per_m2": -5.61, "asymmetry": 0.93, "Vzz_axis": "at right angles to c"}}}, "structure": {"cell": {"a": 8.47, "c": 4.78}, "sites": [["Y", "2a", 0, 0, 0], ["Fe", "8f", 0.25, 0.25, 0.25], ["Fe", "8i", 0.3583, 0, 0], ["Fe", "8j", 0.2729, 0.5, 0]], "relaxed_in": "r²SCAN", "starting_structure": "a calculated one from the Materials Project"}, "ground_state": {"method": "r²SCAN", "program": "dft", "energy_above_hull_meV_per_atom": 33, "magnetic_order": "ferromagnetic"}, "notes_on_the_results": {"notes": ["By Löwdin's projections, Fe1's d orbitals hold 6.84 electrons, and dxy + dx²−y² − (dxz + dyz)/2 − dz² is +0.04, with z along the axis of Vzz; Fe2's d orbitals hold 6.72 electrons, and dxy + dx²−y² − (dxz + dyz)/2 − dz² is +0.07, with z along the axis of Vzz; Fe3's d orbitals hold 6.74 electrons, and dxy + dx²−y² − (dxz + dyz)/2 − dz² is −0.12, with z along the axis of Vzz. These counts move charge from anions to cations, so they compare only between sites with like neighbours, and to about 0.03 electron. A positive imbalance makes Vzz more positive, but uneven p orbitals, which aren't counted, often outweigh it.", "At Y, a coarser mesh of k-points may change the gradient by up to a quarter, or by 0.04 × 10²¹ V/m² where it is small.", "Where the asymmetry is near 1, Vzz's sign and axis say little."]}, "run_times": {"this_property": ["r²SCAN single point with electric field gradients, 2 runs (13 atoms, spin-polarised): 40 s (648 k-points) and 70 s (1,215 k-points) on 16 vCPUs (Intel Xeon).", "r²SCAN single point (13 atoms, 648 k-points, spin-polarised): 32 s on 16 vCPUs (AMD EPYC).", "Together these used 38 vCPU-minutes."]}}